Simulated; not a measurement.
{"formula": "LaAgSn2", "space_group": "Cmcm", "property": "relaxed structure and formation energy", "method": {"name": "r²SCAN", "program": "dft", "known_error": "On alloys and other crystals with few anions or none in our tests, it missed measured formation enthalpies by 0.05 eV per atom and volumes by 1.5% on average. Its competing phases and elements may have used any of our builds. Put on one zero, their energies agreed within 0.13 meV per atom in nine of ten, but about one magnetic run in fifty ended in another state."}, "notes": ["A learned potential took the relaxation's first steps, and DFT finished it. No distortion of lower symmetry was looked for, except any that an order of spins or orbitals brings, so the crystal may be unstable against one.", "The values with spin–orbit coupling rest on a further run, with no atom moved. All the others leave it out.", "The hull is built from a list of measured and predicted phases of these elements, in the same method. Most of those were relaxed by a learned potential and then loosely by DFT, which in a few left the potential's cell as it was.", "In our tests the cohesive energies of 22 transition metals missed by 0.4 eV per atom on average, and a compound carries its elements' errors in proportion.", "The states at the Fermi level are averaged over about 0.1 eV.", "A label such as Sn1 counts that element's sites, in the structure's order.", "The formation energy is relative to double hcp La, fcc Ag and grey Sn.", "r²SCAN puts grey tin, the reference for Sn, about 0.1 eV per atom too far below white tin, the metal (against the real difference in Mehl et al., arXiv:2010.07168). So a metal's formation energy can be about 0.1 eV too high for each Sn atom, as our fit to measured intermetallics also finds, with a wide scatter. That changes its energy above the hull only where elemental Sn is a competing phase."], "values": {"formation_energy_eV_per_atom": -0.494, "energy_above_hull_meV_per_atom": 90, "cohesive_energy_eV_per_atom": 3.82, "band_gap_eV": 0.0, "states_at_fermi_level_per_eV_per_atom": 0.4, "unenhanced_sommerfeld_coefficient_mJ_per_K2_per_mol_of_atoms": 0.94, "density_g_per_cm3": 7.47, "volume_Å3_per_atom": 26.9, "magnetic_order": "none", "formation_energy_with_spin_orbit_eV_per_atom": -0.496, "band_gap_with_spin_orbit_eV": 0.0, "states_at_fermi_level_with_spin_orbit_per_eV_per_atom": 0.39, "dimensions_of_bonding": 3, "is_polar": false, "nearest_neighbours_Å": {"Ag–Sn": 2.75, "Sn–Sn": 2.78, "La–Sn": 3.55}, "neighbours": {"La": "10 Sn (6 at 3.55 and 4 at 3.59 Å) and 4 Ag (2 at 3.65 and 2 at 3.85 Å)", "Ag": "4 Sn (2 at 2.75 and 2 at 2.79 Å), 4 Ag at 3.29 Å and 4 La (2 at 3.65 and 2 at 3.85 Å)", "Sn1": "4 Ag (2 at 2.75 and 2 at 2.79 Å), 1 Sn at 2.78 Å and 4 La at 3.59 Å", "Sn2": "3 Sn at 2.78 Å and 6 La at 3.55 Å"}, "lowest_mixture_of_other_formulas": [{"formula": "La3Ag4Sn4", "space_group": "Immm", "share_of_atoms": 0.474, "formation_energy_eV_per_atom": -0.645, "structure_is_from": "the Materials Project"}, {"formula": "La2Ag3Sn6", "space_group": "Cmcm", "share_of_atoms": 0.284, "formation_energy_eV_per_atom": -0.433, "structure_is_by_analogy": true}, {"formula": "La2Sn5", "space_group": "Cmmm", "share_of_atoms": 0.241, "formation_energy_eV_per_atom": -0.641, "structure_is_from": "the Materials Project"}], "energy_above_that_mixture_meV_per_atom": 90}, "structure": {"cell": {"a": 4.511, "b": 19.942, "c": 4.784}, "sites": [["La", "4c", 0, 0.1024, 0.25], ["Ag", "4c", 0, 0.7464, 0.25], ["Sn", "4c", 0, 0.3254, 0.25], ["Sn", "4c", 0, 0.4646, 0.25]], "relaxed_in": "r²SCAN", "before_relaxation": {"source": "a guess, made by putting other elements into another crystal's structure, and relaxing or resizing it with learned potentials", "space_group": "Cmcm", "cell": {"a": 4.388, "b": 20.647, "c": 4.738}, "sites": [["La", "4c", 0, 0.1039, 0.25], ["Ag", "4c", 0, 0.7447, 0.25], ["Sn", "4c", 0, 0.3265, 0.25], ["Sn", "4c", 0, 0.4631, 0.25]]}}, "notes_on_the_results": {"notes": ["Another structure of this formula, one built by analogy with a form of TbAgSn₂, in space group P4/mmm, lies 22 meV per atom above the crystal.", "The relaxed crystal is itself among the listed phases, one built by analogy with a form of LaAgSi₂.", "No lower state came from starting with parallel or opposed spins."]}, "run_times": {"relaxation_and_ground_state": ["The learned potential PET-MAD, first guess at the structure, which DFT may not use (8 atoms): 17 s on 4 vCPUs (AMD EPYC).", "r²SCAN single point, 8 runs (8 atoms): from 12 s (160 k-points, light settings) to 28 s (160 k-points, spin-polarised, light settings) on 4 vCPUs (AMD EPYC), summing to 2.6 min.", "r²SCAN single point, 4 runs (16 atoms, spin-polarised, light settings): from 16 s (80 k-points) to 36 s (120 k-points) on 16 vCPUs (AMD EPYC), summing to 85 s.", "r²SCAN relaxation (8 atoms, 216 k-points, 8 steps): 15 s on 16 vCPUs (AMD EPYC).", "r²SCAN single point with band energies (8 atoms, 216 k-points, bands at 214 k-points): 10 s on 16 vCPUs (AMD EPYC).", "r²SCAN single point with density of states (8 atoms, 100 k-points, 800-point k-mesh for the density of states): 15 s on 16 vCPUs (AMD EPYC).", "r²SCAN+SOC single point with density of states (8 atoms, 100 k-points, 800-point k-mesh for the density of states): 32 s on 16 vCPUs (AMD EPYC).", "Together these used 53 vCPU-minutes."]}}